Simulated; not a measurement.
{"formula": "BaSrMgBi2", "space_group": "Cmc2_1", "property": "Raman spectrum", "method": {"name": "harmonic modes at Γ, from force constants by displacements in r²SCAN+rVV10, and Born charges and Raman tensors by perturbation theory in r²SCAN, with Placzek's formula for a powder's areas at 532 nm and 300 K, off resonance", "program": "The DFT code, with our own scripts for the modes, their symmetries and their areas", "known_error": "In our tests on 40 insulators, half of 110 measured Raman lines were met within 1.4%, and nine in ten within 7%; the line of largest area was the one that is measured strongest in 8 of 10 crystals (whose spectra we took from memory), and no efficiency was set against a measured one."}, "notes": ["Strongest means of largest area. Widths aren't calculated, and a narrow line may stand taller.", "Only a few kinds of bond are examined in naming a mode's motion, so it may also stretch others.", "The vibrations are calculated without spin–orbit coupling, which can shift them with such heavy atoms.", "Stability away from Γ wasn't calculated.", "The remaining notes are on the crystal's structure and ground state.", "The ground state's two gaps alone don't show whether spin–orbit coupling has inverted the bands.", "Without spin–orbit coupling, the gap in r²SCAN+rVV10 of a compound of Pb, Bi or Po can be far wider than the real one, as it is in PbTe and Bi₂Te₃.", "With spin–orbit coupling a gap in r²SCAN+rVV10 is usually too narrow, unless the bands are inverted, so it needn't be nearer the real one than the gap without."], "caution": "Some of these results are doubtful; see the notes after them.", "values": {"lines_allowed_by_symmetry": 27, "strongest_line_cm-1": 57, "strongest_line_percent_of_area": 20, "strongest_line_efficiency_1e-9_per_cm_per_sr": 2200, "total_efficiency_1e-9_per_cm_per_sr": 11000, "lines": [{"frequency_cm-1": 46, "symmetry": "A1", "area_percent_of_strongest": null, "kinetic_energy_and_motion": "Bi 69%, Ba 26%"}, {"frequency_cm-1": 47, "symmetry": "B2", "area_percent_of_strongest": null, "kinetic_energy_and_motion": "Bi 81%, Ba 15%"}, {"frequency_cm-1": 51, "symmetry": "A2", "area_percent_of_strongest": 33, "kinetic_energy_and_motion": "Bi 58%, Ba 40%"}, {"frequency_cm-1": 51, "symmetry": "A1", "area_percent_of_strongest": 28, "kinetic_energy_and_motion": "Ba 47%, Bi 41%"}, {"frequency_cm-1": 57, "symmetry": "A1", "area_percent_of_strongest": 100, "kinetic_energy_and_motion": "Bi 64%, Ba 20%, Sr 16%"}, {"frequency_cm-1": 62, "symmetry": "B1", "area_percent_of_strongest": 3, "kinetic_energy_and_motion": "Bi 57%, Ba 28%"}, {"frequency_cm-1": 68, "symmetry": "B2", "area_percent_of_strongest": 3, "kinetic_energy_and_motion": "Ba 63%, Bi 34%"}, {"frequency_cm-1": 70, "symmetry": "A2", "area_percent_of_strongest": 24, "kinetic_energy_and_motion": "Bi 75%, Ba 21%"}, {"frequency_cm-1": 77, "symmetry": "B1", "area_percent_of_strongest": 15, "kinetic_energy_and_motion": "Ba 50%, Bi 47%"}, {"frequency_cm-1": 77, "symmetry": "B2", "area_percent_of_strongest": 7, "kinetic_energy_and_motion": "Bi 76%, Ba 22%"}, {"frequency_cm-1": 77, "symmetry": "A1", "area_percent_of_strongest": 45, "kinetic_energy_and_motion": "Bi 85%"}, {"frequency_cm-1": 82, "symmetry": "B2", "area_percent_of_strongest": 18, "kinetic_energy_and_motion": "Bi 95%"}, {"frequency_cm-1": 84, "symmetry": "A2", "area_percent_of_strongest": 8, "kinetic_energy_and_motion": "Bi 61%, Ba 39%"}, {"frequency_cm-1": 90, "symmetry": "A1", "area_percent_of_strongest": 10, "kinetic_energy_and_motion": "Ba 66%, Bi 25%"}, {"frequency_cm-1": 93, "symmetry": "B2", "area_percent_of_strongest": 7, "kinetic_energy_and_motion": "Ba 63%, Bi 34%"}, {"frequency_cm-1": 104, "symmetry": "A2", "area_percent_of_strongest": 2, "kinetic_energy_and_motion": "Sr 98%"}, {"frequency_cm-1": 105, "symmetry": "A1", "area_percent_of_strongest": 18, "kinetic_energy_and_motion": "Sr 61%, Bi 26%"}, {"frequency_cm-1": 112, "symmetry": "A1", "area_percent_of_strongest": 39, "kinetic_energy_and_motion": "Sr 78%, Bi 18%"}, {"frequency_cm-1": 118, "symmetry": "B2", "area_percent_of_strongest": 3, "kinetic_energy_and_motion": "Sr 78%"}, {"frequency_cm-1": 120, "symmetry": "B1", "area_percent_of_strongest": 4, "kinetic_energy_and_motion": "Sr 69%, Bi 29%"}, {"frequency_cm-1": 131, "symmetry": "B2", "area_percent_of_strongest": 2, "kinetic_energy_and_motion": "Sr 72%, Mg 22%"}, {"frequency_cm-1": 154, "symmetry": "A1", "area_percent_of_strongest": 35, "kinetic_energy_and_motion": "Mg 91%; stretches Mg–Bi"}, {"frequency_cm-1": 183, "symmetry": "B2", "area_percent_of_strongest": 6, "kinetic_energy_and_motion": "Mg 71%, Sr 25%; stretches Mg–Bi"}, {"frequency_cm-1": 221, "symmetry": "B2", "area_percent_of_strongest": 11, "kinetic_energy_and_motion": "Mg 96%; stretches Mg–Bi"}, {"frequency_cm-1": 224, "symmetry": "A1", "area_percent_of_strongest": 71, "kinetic_energy_and_motion": "Mg 93%; stretches Mg–Bi"}, {"frequency_cm-1": 229, "symmetry": "B1", "area_percent_of_strongest": 3, "kinetic_energy_and_motion": "Mg 92%; stretches Mg–Bi"}, {"frequency_cm-1": 230, "symmetry": "A2", "area_percent_of_strongest": 4, "kinetic_energy_and_motion": "Mg 94%; stretches Mg–Bi"}], "optical_modes_by_where_symmetry_allows_them": {"Raman": "5A2", "Raman and infrared": "9A1 + 4B1 + 9B2"}, "mean_electronic_permittivity": 10.24}, "structure": {"cell": {"a": 4.951, "b": 18.918, "c": 7.881}, "sites": [["Ba", "4a", 0, 0.201, 0], ["Sr", "4a", 0, 0.0228, 0.3029], ["Mg", "4a", 0, 0.4067, 0.1404], ["Bi", "4a", 0, 0.1667, 0.5471], ["Bi", "4a", 0, 0.4382, 0.5183]], "relaxed_in": "r²SCAN+rVV10", "starting_structure": "a guess, made by putting other elements into another crystal's structure, and relaxing or resizing it with learned potentials"}, "ground_state": {"method": "r²SCAN+rVV10", "program": "dft", "energy_above_hull_meV_per_atom": 0, "magnetic_order": "none"}, "notes_on_the_results": {"notes": ["Its lines under 50 cm⁻¹ aren't counted among the strongest, in the shares or in the efficiencies. They lie close to the laser's own line, and their areas go nearly as the inverse square of an unsure frequency. As calculated, and in percent of the strongest line above 50 cm⁻¹, those areas are 6 at 46 and under 1 at 47 cm⁻¹.", "The line at 224 cm⁻¹ is 71% as strong as the strongest, so the calculation's error could make them change places.", "In the vibration at 57 cm⁻¹, with the largest move of an atom taken as 0.1 Å, the first-order changes of length include 0.00 to +0.07 Å for Mg–Bi (2.93 to 3.09 Å long, and changing most at 3.04), −0.02 to 0.00 Å for Sr–Bi (3.33 to 3.42 Å long, and changing most at 3.40) and −0.04 to +0.16 Å for Ba–Bi (3.54 to 3.63 Å long, and changing most at 3.63).", "For the three strongest lines above 50 cm⁻¹, the sites with at least 15% of the kinetic energy are: Bi1 (50%), Ba (20%) and Sr (16%) in the A1 line at 57 cm⁻¹; Mg (93%) in the A1 line at 224 cm⁻¹; Bi2 (48%) and Bi1 (36%) in the A1 line at 77 cm⁻¹. An element's sites are numbered in the structure's order.", "With a least direct gap of only 0.93 eV in r²SCAN+rVV10, the Raman strengths are rough, and in our test a gap of 1.2 eV gave ZnO the wrong strongest line. They grow fast as a gap narrows, so any error in the gap shows in them, and a laser of 2.33 eV that is near the real gap, or above it, gives other strengths, by resonance.", "Polar modes are given at their transverse frequencies, with only the Raman area that is scattered within about 15 cm⁻¹ of those. Their longitudinal and oblique waves scatter at other frequencies, up to 239 cm⁻¹, and are left out of the lines, the total and the shares."]}, "run_times": {"this_property": ["r²SCAN+rVV10 finite-difference Γ-point phonons with their ground state (10 atoms, 60 k-points): 1.7 min on 16 vCPUs (AMD EPYC).", "r²SCAN DFPT permittivity and Born charges with their ground state (10 atoms, 60 k-points, 360-point k-mesh for the density and further k-points of its own for the field's response): 2.8 min on 16 vCPUs (AMD EPYC).", "r²SCAN DFPT Raman tensors and χ⁽²⁾ with their ground state (10 atoms, 75 k-points, 1,352-point k-mesh for the density and further k-points of its own for the field's response): 26 min on 16 vCPUs (AMD EPYC).", "Together these used 8.0 vCPU-hours."]}}